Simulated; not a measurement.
{"formula": "AgIn(SeO4)2", "space_group": "R-3", "property": "Bader charges", "method": {"name": "r²SCAN, with Bader's analysis of the density", "program": "our DFT code", "known_error": "In our tests on over 100 crystals, our DFT code's and VASP's mean charges of an element differed by 0.01 e in the median, and by about 0.3 e at most, in perchlorates, where our DFT code's match a calculation with all the electrons."}, "notes": ["Sites are numbered by element in the order of the structure's list, and are given only where an element's atoms differ by 0.05 e or more.", "A Bader charge is not an oxidation state: in a salt it's usually smaller, and in an alloy it also counts how the atoms share the space.", "Our own script averages the atoms' charges, and gives any maximum of the density on a bond between two like atoms of a non-metal or metalloid to those atoms.", "The remaining notes are on the crystal's structure and ground state.", "r²SCAN puts Cu's and Ag's filled d levels too high, so such a compound's gap is typically 0.8 to 1.5 eV too narrow, and can close."], "values": {"mean_charges_e": {"Ag": 0.78, "In": 2.11, "Se": 2.97, "O": -1.1}, "charges_of_unlike_sites_e": {"O1": -1.05, "O2": -1.12}, "mean_basin_volumes_Å3": {"Ag": 19.9, "In": 11.4, "Se": 8.0, "O": 14.0}}, "structure": {"cell": {"a": 5.011, "c": 22.029}, "sites": [["Ag", "3a", 0, 0, 0], ["In", "3b", 0, 0, 0.5], ["Se", "6c", 0, 0, 0.2508], ["O", "6c", 0, 0, 0.3241], ["O", "18f", -0.001, 0.3107, 0.225]], "relaxed_in": "r²SCAN", "starting_structure": "a calculated one from the Alexandria database"}, "ground_state": {"method": "r²SCAN", "program": "our DFT code", "energy_above_hull_meV_per_atom": 27, "magnetic_order": "none"}, "run_times": {"this_property": ["Our DFT code, r²SCAN single point with Bader charges (12 atoms, 256 k-points): 14 s on 4 vCPUs (AMD EPYC)."]}}